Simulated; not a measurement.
{"formula": "Cu2CdGeTe4", "space_group": "I-42m", "property": "phonon spectrum", "method": {"name": "harmonic phonons by finite displacements in r²SCAN+rVV10", "program": "The DFT code for the forces and phonopy 4.13 for the interpolation, with our own scripts for the force constants and sums", "known_error": "In our tests of r²SCAN on insulators without moments, the highest optical frequency at Γ, without any longitudinal shift, was typically 1.3% from the measured one (91 crystals) and the entropy at 298 K 1.2% (62), with nine in ten within about 6 and 4%, but one soft polar mode was 30% too low."}, "notes": ["The force constants are from frozen waves at 4 distinct wavevectors, on a superlattice that is at least 12 Å across.", "The band gap in r²SCAN+rVV10 is too small for Born charges, so the LO–TO splitting is left out near Γ, and the top of each band of modes may be too low. So may the highest frequency, and any gap between the bands may be too wide or not be real.", "The sums over the modes are given whether or not the crystal survives to each temperature, and leave out anharmonicity and thermal expansion.", "An instability between the calculated wavevectors could be missed, as could a weak one to a uniform strain.", "The Debye temperature is that of a Debye spectrum with the same mean frequency, and can lie far from the usual one, which rests on the sound waves.", "The dispersion's lines are in the reciprocal axes of the conventional cell, and run from Γ up to the wave that doubles the primitive cell. A point with * is interpolated, which is least sure for the lowest branches, and can make a real mode imaginary. Without the LO–TO splitting, its longitudinal modes may be too low at ζ = 0, and any interpolated point is less sure.", "Wavevectors q are in the reciprocal axes of the conventional cell.", "The values leave out spin–orbit coupling.", "The remaining notes are on the crystal's structure and ground state.", "r²SCAN+rVV10 puts Cu's and Ag's filled d levels too high, so such a compound's gap is typically 0.6 to 1.1 eV too narrow, and can close.", "With spin–orbit coupling a gap in r²SCAN+rVV10 is usually too narrow, so it needn't be nearer the real one than the gap without."], "caution": "Some of these results are doubtful; see the notes after them.", "values": {"has_imaginary_modes": false, "highest_frequency_cm-1": 232, "optical_frequencies_at_gamma_cm-1": [42, 42, 64, 65, 74, 74, 130, 134, 134, 136, 142, 142, 161, 163, 163, 172, 177, 177, 209, 209, 227], "frequencies_at_zone_boundary_cm-1": {"q = (1/2, 1/2, 0)": [35, 36, 39, 40, 41, 47, 64, 70, 107, 115, 122, 132, 142, 146, 153, 161, 162, 166, 166, 177, 180, 211, 216, 230], "q = (0, 0, 1)": [38, 38, 41, 41, 49, 51, 62, 62, 88, 93, 138, 138, 146, 149, 155, 156, 162, 162, 166, 178, 178, 216, 216, 232], "q = (1/2, 0, 1/2)": [40, 41, 51, 54, 56, 63, 72, 72, 94, 96, 117, 128, 141, 144, 149, 157, 158, 172, 174, 178, 179, 214, 216, 222]}, "dispersion_cm-1": {"(ζ, 0, 0)": {"ζ = 0": [0, 0, 0, 42, 42, 64, 65, 74, 74, 130, 134, 134, 136, 142, 142, 161, 163, 163, 172, 177, 177, 209, 209, 227], "ζ = 1/4*": [26, 30, 45, 46, 49, 60, 65, 73, 74, 119, 124, 138, 140, 143, 143, 158, 159, 166, 176, 177, 178, 211, 212, 224], "ζ = 1/2*": [39, 46, 48, 50, 61, 67, 68, 70, 88, 108, 108, 132, 136, 148, 148, 157, 157, 172, 175, 177, 179, 214, 217, 221], "ζ = 3/4*": [40, 45, 48, 49, 52, 56, 63, 64, 93, 98, 122, 138, 138, 150, 153, 155, 159, 170, 171, 177, 179, 215, 217, 228], "ζ = 1": [38, 38, 41, 41, 49, 51, 62, 62, 88, 93, 138, 138, 146, 149, 155, 156, 162, 162, 166, 178, 178, 216, 216, 232]}, "(ζ, ζ, 0)": {"ζ = 0": [0, 0, 0, 42, 42, 64, 65, 74, 74, 130, 134, 134, 136, 142, 142, 161, 163, 163, 172, 177, 177, 209, 209, 227], "ζ = 1/8*": [17, 20, 35, 42, 47, 61, 65, 73, 74, 124, 127, 139, 141, 141, 142, 159, 161, 163, 174, 177, 177, 210, 210, 226], "ζ = 1/4*": [30, 38, 42, 45, 55, 64, 66, 68, 72, 121, 122, 133, 142, 144, 147, 157, 161, 164, 176, 177, 179, 212, 213, 225], "ζ = 3/8*": [37, 41, 41, 44, 47, 52, 59, 72, 92, 121, 123, 128, 143, 146, 151, 158, 161, 164, 171, 177, 180, 211, 215, 228], "ζ = 1/2": [35, 36, 39, 40, 41, 47, 64, 70, 107, 115, 122, 132, 142, 146, 153, 161, 162, 166, 166, 177, 180, 211, 216, 230]}, "(0, 0, ζ)": {"ζ = 0": [0, 0, 0, 42, 42, 64, 65, 74, 74, 130, 134, 134, 136, 142, 142, 161, 163, 163, 172, 177, 177, 209, 209, 227], "ζ = 1/4*": [13, 13, 24, 42, 42, 62, 63, 72, 72, 131, 135, 135, 135, 138, 148, 161, 163, 163, 171, 177, 177, 210, 210, 228], "ζ = 1/2*": [25, 25, 42, 42, 45, 57, 60, 68, 68, 122, 137, 137, 137, 142, 152, 160, 163, 163, 170, 177, 177, 212, 212, 230], "ζ = 3/4*": [34, 34, 42, 42, 50, 53, 64, 64, 72, 108, 138, 138, 142, 147, 154, 158, 162, 162, 167, 178, 178, 215, 215, 232], "ζ = 1": [38, 38, 41, 41, 49, 51, 62, 62, 88, 93, 138, 138, 146, 149, 155, 156, 162, 162, 166, 178, 178, 216, 216, 232]}}, "density_of_states": {"bin_width_cm-1": 20, "percent_of_modes": [0, 6, 17, 11, 2, 6, 8, 18, 19, 0, 8, 4]}, "mean_frequency_cm-1": 124, "mean_frequency_by_element_cm-1": {"Cu": 127, "Cd": 95, "Ge": 176, "Te": 116}, "debye_temperature_of_the_mean_frequency_K": 237, "widest_gap_cm-1": 29, "branch_groups": [{"branches": 21, "range_cm-1": [0, 180], "kinetic_energy_percent": {"Te": 53, "Cu": 29, "Cd": 14}}, {"branches": 3, "range_cm-1": [209, 232], "kinetic_energy_percent": {"Ge": 71, "Te": 29}}], "zero_point_energy_meV_per_atom": 23.0, "vibrational_free_energy_meV_per_atom": {"50 K": 22, "100 K": 15, "200 K": -12, "298 K": -50, "600 K": -212, "1000 K": -486}, "vibrational_entropy_J_per_K_mol_atoms": {"50 K": 7.5, "100 K": 17.9, "200 K": 32.7, "298 K": 42.1, "600 K": 59.2, "1000 K": 71.9}, "isochoric_heat_capacity_J_per_K_mol_atoms": {"50 K": 11.0, "100 K": 18.8, "200 K": 23.1, "298 K": 24.1, "600 K": 24.7, "1000 K": 24.9}, "isochoric_specific_heat_at_298_K_J_per_g_K": 0.234, "mean_on_site_force_constant_N_per_m": {"Cu": 71, "Cd": 76, "Ge": 152, "Te": 124}, "rms_displacement_along_one_axis_at_298_K_Å": {"Cu": 0.135, "Cd": 0.136, "Ge": 0.104, "Te": 0.11}, "rms_displacement_along_one_axis_at_0_K_Å": {"Cu": 0.053, "Cd": 0.047, "Ge": 0.043, "Te": 0.04}, "rms_displacement_by_axis_at_298_K_Å": {"Cu": {"c": 0.14, "perpendicular to c": 0.133}, "Cd": {"c": 0.14, "perpendicular to c": 0.134}, "Ge": {"c": 0.1, "perpendicular to c": 0.106}, "Te": {"c": 0.11, "perpendicular to c": 0.11}}}, "structure": {"cell": {"a": 6.151, "c": 11.914}, "sites": [["Cu", "4d", 0, 0.5, 0.25], ["Cd", "2a", 0, 0, 0], ["Ge", "2b", 0, 0, 0.5], ["Te", "8i", 0.2359, 0.2359, 0.3623]], "relaxed_in": "r²SCAN+rVV10", "starting_structure": "a calculated one from the Materials Project"}, "ground_state": {"method": "r²SCAN+rVV10", "program": "dft", "energy_above_hull_meV_per_atom": 13, "magnetic_order": "none"}, "notes_on_the_results": {"notes": ["With so small a gap the electrons are smeared by 0.15 eV, as a metal's are, which can put some of them across it.", "The zone's boundary is listed only where a wave doubles the cell. The softest mode there has 62% of its kinetic energy on Te and 38% on Cu, and moves the atoms mostly perpendicular to c. Cu moves furthest."]}, "run_times": {"this_property": ["r²SCAN+rVV10 single point (8 atoms, 8×8×8 k-mesh): 35 s on 4 vCPUs (AMD EPYC).", "r²SCAN+rVV10 single point, 34 runs: from 22 s (8 atoms, 8×8×8 k-mesh) to 98 s (16 atoms, 256 k-points) on 16 vCPUs, summing to 34 min.", "phonopy, phonon spectrum and thermal properties from given force constants (8 atoms): 2 s on 4 vCPUs (AMD EPYC).", "phonopy, phonon density of states from given force constants (8 atoms): 2 s on 4 vCPUs (AMD EPYC).", "phonopy, phonon dispersion from given force constants (8 atoms): 2 s on 4 vCPUs (AMD EPYC).", "Together these used 9.1 vCPU-hours."]}}